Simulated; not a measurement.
{"series": "CHCCH(CH)O* → CHCHO* + CHC*, on the clean faces of conductors", "what_changes": "the face", "about": "These values are gathered from the members' own records, and the series may have further members that aren't given here. A pair of members is compared in the methods that have both. The methods disagree on it if two put it in opposite orders, each by more than any stated margin, and it's otherwise too close to tell if one is within that margin. Signs are counted likewise. A percentage is null where the mean size is within the margin. Agreement between methods doesn't show that they're right.", "quantities": [{"quantity": "the reaction's energy, in eV", "methods_and_checks": ["Plane-wave PAW DFT. rev-vdW-DF2 made the structures and vibrations, from starts that learned potentials proposed, and r²SCAN+rVV10, optB88-vdW and RPBE are single points on those structures. optB88-vdW is close kin to rev-vdW-DF2, so their agreement shows little, and RPBE has no dispersion, so it binds large fragments too weakly. A star marks what is adsorbed. Each fragment is alone in its cell on a clean face, where a film that grows is crowded and rough. Energies are electronic, with no zero-point energy unless they say so. Against 9 binding energies of H, O and small molecules on Ru, Rh and Ir, derived from measurements, the mean absolute error was 0.33 eV (29% of the mean size) in rev-vdW-DF2, 0.49 (43%) in r²SCAN+rVV10, 0.33 (29%) in optB88-vdW and 0.29 (25%) in RPBE. In rev-vdW-DF2, all of them were too strong. RPBE's error is mostly that of NH₃ and two alkanes, which it binds too weakly or not at all. In rev-vdW-DF2, 7 differences between them of over 0.2 eV (0.61 on average) were 25% off, and 100% had the right sign. So rev-vdW-DF2 missed our pass mark (0.2 eV and 25%, with differences under 50% off and 85% right in sign). Trends between faces are barely tested. No measured case had a halogen, a precursor or a large ligand, or was on Mo or a compound."], "members": [{"member": "Ir(100)", "rev-vdW-DF2": -0.73, "r²SCAN+rVV10": -0.88, "optB88-vdW": -0.74, "RPBE": -0.77}, {"member": "Rh(100)", "rev-vdW-DF2": -0.88, "r²SCAN+rVV10": -1.03, "optB88-vdW": -0.88, "RPBE": -0.93}], "agreement": {"margin": 0.05, "all methods but RPBE": {"on_each_member's_sign": {"agree": 2, "disagree": 0}, "on_each_pair's_order": {"agree": 1, "disagree": 0}}, "all methods": {"on_each_member's_sign": {"agree": 2, "disagree": 0}, "on_each_pair's_order": {"agree": 1, "disagree": 0}}, "r²SCAN+rVV10 against rev-vdW-DF2": {"on_each_member's_sign": {"agree": 2, "disagree": 0}, "on_each_pair's_order": {"agree": 1, "disagree": 0}, "mean_difference": -0.15, "mean_absolute_difference_as_percent_of_the_mean_size": 18.6, "mean_absolute_difference_in_changes_between_members_as_percent_of_their_mean_size": 0.0}, "optB88-vdW against rev-vdW-DF2": {"on_each_member's_sign": {"agree": 2, "disagree": 0}, "on_each_pair's_order": {"agree": 1, "disagree": 0}, "mean_difference": -0.005, "mean_absolute_difference_as_percent_of_the_mean_size": 0.6, "mean_absolute_difference_in_changes_between_members_as_percent_of_their_mean_size": 6.7}, "RPBE against rev-vdW-DF2": {"on_each_member's_sign": {"agree": 2, "disagree": 0}, "on_each_pair's_order": {"agree": 1, "disagree": 0}, "mean_difference": -0.045, "mean_absolute_difference_as_percent_of_the_mean_size": 5.6, "mean_absolute_difference_in_changes_between_members_as_percent_of_their_mean_size": 6.7}}}, {"quantity": "the barrier, as the rise from the reactants to the highest of them, the top and the products, in eV", "methods_and_checks": ["Plane-wave PAW DFT. rev-vdW-DF2 made the structures and vibrations, from starts that learned potentials proposed, and r²SCAN+rVV10, optB88-vdW and RPBE are single points on those structures. optB88-vdW is close kin to rev-vdW-DF2, so their agreement shows little, and RPBE has no dispersion, so it binds large fragments too weakly. A star marks what is adsorbed. Each fragment is alone in its cell on a clean face, where a film that grows is crowded and rough. Energies are electronic, with no zero-point energy unless they say so. Against 15 barriers of small molecules on Ru, Rh, Ir and NiAl, derived from measurements (three are those of functionals that match molecular beams, one of them RPBE), the mean absolute error was 0.41 eV (46% of the mean size) in rev-vdW-DF2, 0.50 (55%) in r²SCAN+rVV10, 0.35 (39%) in optB88-vdW and 0.16 (18%) in RPBE. On average rev-vdW-DF2 put the 7 from the gas 0.56 eV (77%) too low, the 5 splittings on the surface 0.29 eV (31%) too low and the 3 recombinations 0.28 eV (22%) too high. In rev-vdW-DF2, 29 differences between them of over 0.2 eV (0.87 on average) were 58% off, and 86% had the right sign. So rev-vdW-DF2 missed our pass mark (0.2 eV and 25%, with differences under 50% off and 85% right in sign). RPBE met it. Trends between faces are barely tested. No measured case had a halogen, a precursor or a large ligand, or was on Mo or a silicide."], "members": [{"member": "Ir(100)", "rev-vdW-DF2": 0.67, "r²SCAN+rVV10": 0.76, "optB88-vdW": 0.64, "RPBE": 0.57}, {"member": "Rh(100)", "rev-vdW-DF2": 0.62, "r²SCAN+rVV10": 0.6, "optB88-vdW": 0.61, "RPBE": 0.62}], "agreement": {"margin": 0.05, "all methods but RPBE": {"on_each_member's_sign": {"agree": 2, "disagree": 0}, "on_each_pair's_order": {"agree": 0, "disagree": 0, "too_close_to_tell": 1}}, "all methods": {"on_each_member's_sign": {"agree": 2, "disagree": 0}, "on_each_pair's_order": {"agree": 0, "disagree": 0, "too_close_to_tell": 1}}, "r²SCAN+rVV10 against rev-vdW-DF2": {"on_each_member's_sign": {"agree": 2, "disagree": 0}, "on_each_pair's_order": {"agree": 0, "disagree": 0, "too_close_to_tell": 1}, "mean_difference": 0.035, "mean_absolute_difference_as_percent_of_the_mean_size": 8.5, "mean_absolute_difference_in_changes_between_members_as_percent_of_their_mean_size": 220.0}, "optB88-vdW against rev-vdW-DF2": {"on_each_member's_sign": {"agree": 2, "disagree": 0}, "on_each_pair's_order": {"agree": 0, "disagree": 0, "too_close_to_tell": 1}, "mean_difference": -0.02, "mean_absolute_difference_as_percent_of_the_mean_size": 3.1, "mean_absolute_difference_in_changes_between_members_as_percent_of_their_mean_size": 40.0}, "RPBE against rev-vdW-DF2": {"on_each_member's_sign": {"agree": 2, "disagree": 0}, "on_each_pair's_order": {"agree": 0, "disagree": 0, "too_close_to_tell": 1}, "mean_difference": -0.05, "mean_absolute_difference_as_percent_of_the_mean_size": 7.8, "mean_absolute_difference_in_changes_between_members_as_percent_of_their_mean_size": 200.0}}}]}